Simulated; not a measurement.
{"material": "amorphous SiO₂/largely crystalline HfO₂ with an oxide layer of 50% Be and 50% Ti", "family": "dipole layers between amorphous silica and largely crystalline hafnia", "design": {"dopant": "Ti", "codopant": "Be", "share": 50}, "added_cations_1e14_per_cm2": {"Be": 3.63, "Ti": 3.63}, "method": "Learned potentials made this structure. NEP89 quenched the two films, and PET-MAD relaxed them, and then, with every mass set to 25 u, melted the middle of the stack at 5000 K, held it at 3200 K for 4.5 ps, cooled it to 1400 K in 9 ps and then to 100 K, and relaxed it. r²SCAN at 500 eV (PAW, Γ point, dipole correction) then relaxed it for up to 12 steps, towards 0.12 eV/Å. Atoms tagged 0 stayed where the potentials put them, and those tagged 2 moved as one body. The undoped stacks' and crystalline oxides' values were calculated beforehand in the DFT code, with the same PAW files. A threshold shift is the vacuum step of a blank, which is the same stack with a layer of HfO₂, less this stack's.", "check_against_measurements": "This method missed its check: for six elements, differences between mean shifts were 0.32 V off, where 0.25 was allowed and predicting no change gives 0.44. That supports a large change's direction, and not its size. The other quantities are unchecked. No measured shift was compared for Be. Measured with Ti alone, in other stacks: about +0.25 V for 1 nm of its oxide (Maeng et al., Applied Physics Letters 96, 082905, 2010).", "limits": "There is no silicon channel, gate metal or fixed charge, and the layer was put at the interface by hand. The potentials have no explicit long-range electrostatics. PET-MAD's energies favour large dipoles more than r²SCAN's do, so it probably exaggerates differences between layers. The slab's free faces can set its gap. The melt's height is fixed by an assumed volume for each oxide, which the added thickness mostly repeats.", "note": "This is one small glass. Its step scatters from glass to glass by 0.6 to 1.2 V, depending on the layer, so only the mean of many is a prediction. A state's shares are as the DFT code divides it among the atoms, and another division would give other shares.", "zero_of_the_shifts": "The blank only adds HfO₂ to HfO₂, which should shift nothing, yet its vacuum step lies 0.26 ± 0.05 V from that of the stack with no layer, for an unknown cause. So the zero of these shifts is unsure by about that much, and those from the blank were mostly more negative than the measured ones.", "threshold_shift_of_all_cells_V": {"mean": 0.081, "standard_error": 0.068, "cells": 128, "mean_from_the_stack_with_no_layer": 0.345}, "r2SCAN": {"vacuum_step_hafnia_less_silica_eV": -2.486, "slab_gap_eV": 3.153, "highest_filled_state_shares": {"O": 0.94, "Si": 0.03, "Hf": 0.0, "Ti": 0.0, "Be": 0.02}, "lowest_empty_state_shares": {"O": 0.19, "Si": 0.01, "Hf": 0.03, "Ti": 0.76, "Be": 0.0}, "threshold_shift_V": 1.384, "largest_force_left_eV_per_angstrom": 0.116, "dopants": {"Be": {"effective_coordination_number": 2.92, "oxygen_bond_angstrom": 1.531, "share_of_its_oxygens_on_Si": 0.4, "share_of_its_oxygens_on_Hf": 0.6}, "Ti": {"effective_coordination_number": 4.3, "oxygen_bond_angstrom": 1.858, "share_of_its_oxygens_on_Si": 0.41, "share_of_its_oxygens_on_Hf": 0.53}}, "Si_O_Si_bridges": 41, "oxygens_on_one_Si": 14, "O_O_bonds": 0}, "structure_from_the_learned_potentials": {"cell_angstrom": [10.5, 10.5, 28.0], "elements": "O Si O Si O O Si Si O Si O Si O O O O Si O O O O Si Si O O O Si O O O O O Si O O O O Si O O O O Si O O Si Si Si O O O Si O O Si O O O O O O Si Si O O O O O Si Si Si Si O O O O O Hf O Hf O Hf O O O O Hf O O O Hf O O O Hf Hf O O O O O Hf O O O Hf O O O O O Hf Hf Hf Hf Hf Hf O O Hf O O O O Hf Hf O Hf O O Hf O Hf O O O O Hf Hf Hf O O O O Ti O O Be O O Be Be Ti O O O Ti O O Be O O O Ti", "tags": "11000111100000111010100001100110101010001001010000001100100111111111110012121112111122121221121111122122122212211212212221221212222211112212121111111111111111111111", "positions_angstrom": [[1.485, 9.126, 13.544], [6.813, 2.093, 11.158], [5.775, 4.204, 5.514], [0.482, 7.724, 6.157], [7.397, 4.171, 7.524], [3.057, 3.987, 10.014], [5.564, 10.154, 10.962], [0.822, 9.665, 12.142], [6.71, 3.424, 12.064], [7.151, 4.893, 6.077], [1.87, 5.605, 8.392], [2.647, 4.184, 8.403], [4.549, 8.046, 6.415], [10.038, 4.964, 7.388], [7.018, 2.542, 9.611], [7.11, 5.298, 10.351], [6.435, 6.659, 9.799], [0.224, 9.252, 5.613], [7.749, 7.624, 9.55], [6.677, 8.81, 7.528], [5.436, 1.236, 11.287], [1.114, 0.074, 6.065], [10.056, 5.0, 5.757], [2.691, 8.866, 8.318], [0.391, 0.531, 7.433], [1.347, 5.015, 11.822], [2.884, 4.454, 11.598], [0.072, 7.45, 7.732], [1.223, 1.496, 5.284], [10.237, 5.638, 9.874], [0.83, 0.779, 11.901], [8.544, 4.627, 5.253], [2.628, 9.684, 9.76], [0.797, 4.043, 5.277], [3.03, 3.195, 12.654], [3.434, 2.932, 5.568], [6.657, 10.073, 9.761], [5.918, 7.465, 7.046], [4.088, 4.281, 7.667], [10.306, 6.548, 5.275], [4.268, 2.178, 14.816], [8.363, 1.619, 7.618], [0.286, 5.98, 8.413], [0.654, 3.048, 10.403], [2.669, 10.062, 6.118], [10.035, 5.459, 15.289], [9.507, 0.617, 8.241], [7.537, 9.067, 8.873], [5.611, 6.534, 8.338], [2.092, 7.518, 6.105], [8.942, 9.605, 8.346], [4.738, 3.371, 6.471], [8.017, 1.186, 11.755], [9.915, 1.01, 9.731], [7.131, 2.637, 8.008], [1.788, 3.089, 7.53], [7.546, 5.714, 13.029], [5.706, 2.26, 7.241], [6.842, 6.506, 6.109], [5.79, 4.7, 15.208], [4.09, 9.66, 10.484], [0.807, 1.442, 10.407], [7.634, 4.712, 11.764], [5.609, 7.352, 10.974], [3.898, 5.563, 12.116], [1.543, 9.012, 10.816], [6.297, 9.443, 12.278], [2.096, 0.748, 9.641], [2.934, 2.836, 14.222], [0.09, 4.479, 10.968], [1.808, 2.898, 5.893], [3.081, 8.616, 6.753], [1.674, 1.83, 14.456], [1.839, 8.986, 22.743], [1.667, 7.936, 18.656], [5.339, 8.984, 22.739], [6.192, 7.105, 16.393], [0.073, 6.656, 18.548], [8.804, 7.795, 18.077], [3.59, 2.587, 22.305], [8.877, 0.106, 19.036], [3.461, 1.4, 18.654], [8.512, 5.886, 15.602], [1.7, 2.647, 18.954], [3.592, 4.056, 20.914], [7.091, 4.055, 20.923], [5.369, 4.22, 17.115], [1.848, 6.543, 22.688], [3.468, 8.18, 16.93], [0.088, 4.059, 20.927], [7.088, 2.582, 22.31], [5.369, 7.893, 18.851], [5.29, 0.511, 19.109], [8.838, 6.542, 22.695], [3.643, 6.907, 18.598], [10.479, 1.583, 18.603], [8.721, 8.951, 14.911], [9.084, 5.326, 19.121], [1.771, 5.392, 19.016], [1.842, 3.735, 22.735], [7.093, 1.33, 20.724], [1.898, 9.482, 17.288], [3.597, 6.584, 20.729], [0.081, 1.333, 20.729], [7.187, 4.817, 17.706], [5.342, 5.174, 21.211], [0.086, 9.305, 20.93], [7.092, 6.583, 20.733], [7.205, 10.4, 16.977], [3.588, 9.304, 20.923], [8.837, 3.734, 22.743], [5.423, 0.853, 15.686], [1.918, 4.035, 17.469], [3.59, 7.836, 22.316], [8.125, 0.015, 13.308], [0.089, 7.838, 22.323], [8.839, 5.175, 21.219], [1.824, 0.104, 19.055], [5.34, 1.291, 22.675], [7.089, 7.835, 22.319], [3.588, 1.33, 20.724], [3.532, 5.545, 16.982], [7.091, 9.302, 20.925], [5.34, 6.54, 22.689], [8.979, 9.452, 16.865], [0.087, 2.587, 22.313], [8.676, 2.656, 18.543], [5.34, 10.418, 21.206], [0.091, 6.585, 20.738], [8.837, 8.986, 22.747], [1.837, 10.422, 21.212], [5.336, 3.732, 22.736], [6.907, 6.766, 18.465], [5.592, 7.219, 13.703], [3.738, 3.127, 17.682], [0.373, 2.776, 16.878], [1.837, 1.295, 22.68], [8.837, 10.422, 21.213], [7.138, 1.177, 18.556], [1.842, 5.175, 21.213], [3.348, 0.389, 16.948], [8.835, 1.292, 22.686], [0.086, 0.21, 17.1], [5.177, 5.38, 18.97], [0.053, 2.272, 15.073], [10.095, 3.988, 14.638], [0.436, 8.475, 16.183], [5.965, 7.923, 12.316], [6.764, 0.905, 14.354], [3.437, 6.698, 14.595], [3.127, 5.519, 15.456], [4.223, 6.408, 13.275], [10.493, 8.34, 14.34], [4.852, 9.537, 15.063], [9.782, 9.2, 12.554], [6.105, 2.301, 17.16], [6.899, 6.002, 14.712], [9.443, 1.039, 14.493], [2.531, 4.118, 15.233], [8.381, 4.158, 18.376], [9.19, 4.232, 11.708], [0.144, 6.554, 14.253], [0.371, 5.55, 16.768], [4.686, 7.886, 15.508]]}, "structure_after_r2SCAN": {"cell_angstrom": [10.5, 10.5, 28.0], "elements": "O Si O Si O O Si Si O Si O Si O O O O Si O O O O Si Si O O O Si O O O O O Si O O O O Si O O O O Si O O Si Si Si O O O Si O O Si O O O O O O Si Si O O O O O Si Si Si Si O O O O O Hf O Hf O Hf O O O O Hf O O O Hf O O O Hf Hf O O O O O Hf O O O Hf O O O O O Hf Hf Hf Hf Hf Hf O O Hf O O O O Hf Hf O Hf O O Hf O Hf O O O O Hf Hf Hf O O O O Ti O O Be O O Be Be Ti O O O Ti O O Be O O O Ti", "tags": "11000111100000111010100001100110101010001001010000001100100111111111110012121112111122121221121111122122122212211212212221221212222211112212121111111111111111111111", "positions_angstrom": [[1.212, 9.081, 13.564], [6.761, 2.115, 11.124], [5.775, 4.204, 5.514], [0.482, 7.724, 6.157], [7.397, 4.171, 7.524], [2.996, 3.88, 9.973], [5.494, 10.194, 10.866], [0.678, 9.632, 12.102], [6.683, 3.426, 12.06], [7.151, 4.893, 6.077], [1.87, 5.605, 8.392], [2.647, 4.184, 8.403], [4.549, 8.046, 6.415], [10.038, 4.964, 7.388], [6.996, 2.58, 9.601], [7.069, 5.287, 10.302], [6.39, 6.654, 9.786], [0.224, 9.252, 5.613], [7.695, 7.654, 9.618], [6.677, 8.81, 7.528], [5.375, 1.266, 11.223], [1.114, 0.074, 6.065], [10.056, 5.0, 5.757], [2.691, 8.866, 8.318], [0.391, 0.531, 7.433], [1.318, 5.02, 11.783], [2.8, 4.335, 11.53], [0.072, 7.45, 7.732], [1.223, 1.496, 5.284], [10.206, 5.661, 9.865], [0.725, 0.746, 11.903], [8.544, 4.627, 5.253], [2.564, 9.681, 9.748], [0.797, 4.043, 5.277], [2.801, 3.013, 12.502], [3.434, 2.932, 5.568], [6.618, 10.103, 9.704], [5.918, 7.465, 7.046], [4.088, 4.281, 7.667], [10.306, 6.548, 5.275], [3.985, 2.227, 14.754], [8.363, 1.619, 7.618], [0.286, 5.98, 8.413], [0.575, 3.045, 10.431], [2.669, 10.062, 6.118], [9.674, 5.397, 15.059], [9.507, 0.617, 8.241], [7.537, 9.067, 8.873], [5.611, 6.534, 8.338], [2.092, 7.518, 6.105], [8.942, 9.605, 8.346], [4.738, 3.371, 6.471], [7.954, 1.172, 11.674], [9.872, 1.005, 9.736], [7.131, 2.637, 8.008], [1.788, 3.089, 7.53], [7.403, 5.798, 12.929], [5.706, 2.26, 7.241], [6.842, 6.506, 6.109], [5.469, 4.695, 14.935], [4.028, 9.673, 10.454], [0.75, 1.44, 10.422], [7.572, 4.73, 11.724], [5.458, 7.29, 10.903], [3.906, 5.336, 12.055], [1.492, 8.994, 10.822], [6.176, 9.409, 12.172], [2.035, 0.745, 9.66], [2.632, 2.753, 14.078], [0.034, 4.5, 10.955], [1.808, 2.898, 5.893], [3.081, 8.616, 6.753], [1.393, 1.734, 14.331], [1.396, 8.874, 22.438], [1.278, 7.833, 18.42], [4.896, 8.872, 22.434], [5.828, 7.089, 16.176], [-0.342, 6.589, 18.228], [8.364, 7.721, 17.885], [3.147, 2.474, 22.0], [8.446, -0.003, 18.728], [3.041, 1.288, 18.349], [8.201, 5.873, 15.51], [1.282, 2.536, 18.679], [3.149, 3.944, 20.61], [6.648, 3.943, 20.618], [4.952, 4.107, 16.794], [1.405, 6.431, 22.383], [3.074, 8.097, 16.665], [-0.354, 3.947, 20.622], [6.646, 2.47, 22.005], [4.945, 7.784, 18.607], [4.864, 0.404, 18.808], [8.396, 6.43, 22.39], [3.229, 6.809, 18.322], [10.061, 1.495, 18.308], [8.365, 8.862, 14.693], [8.673, 5.227, 18.803], [1.35, 5.292, 18.74], [1.4, 3.623, 22.43], [6.65, 1.218, 20.419], [1.478, 9.372, 17.04], [3.154, 6.472, 20.424], [-0.362, 1.221, 20.424], [6.746, 4.703, 17.428], [4.899, 5.061, 20.906], [-0.356, 9.192, 20.625], [6.649, 6.47, 20.428], [6.776, 10.308, 16.695], [3.145, 9.192, 20.618], [8.394, 3.621, 22.438], [5.147, 0.764, 15.409], [1.53, 3.946, 17.218], [3.148, 7.723, 22.011], [7.894, -0.082, 13.147], [-0.354, 7.726, 22.018], [8.396, 5.062, 20.914], [1.403, -0.005, 18.779], [4.897, 1.178, 22.37], [6.646, 7.722, 22.014], [3.145, 1.217, 20.419], [3.134, 5.465, 16.702], [6.648, 9.19, 20.62], [4.898, 6.428, 22.384], [8.568, 9.353, 16.672], [-0.355, 2.474, 22.008], [8.259, 2.561, 18.267], [4.897, 10.306, 20.901], [-0.352, 6.473, 20.433], [8.394, 8.873, 22.442], [1.395, 10.309, 20.907], [4.894, 3.62, 22.431], [6.487, 6.659, 18.199], [5.331, 7.206, 13.557], [3.34, 3.04, 17.452], [-0.046, 2.706, 16.627], [1.394, 1.182, 22.375], [8.394, 10.31, 20.908], [6.713, 1.088, 18.275], [1.399, 5.063, 20.908], [2.891, 0.282, 16.669], [8.392, 1.179, 22.381], [-0.312, 0.083, 16.847], [4.752, 5.269, 18.679], [-0.267, 2.24, 14.824], [9.686, 3.933, 14.399], [-0.042, 8.255, 16.082], [5.756, 7.912, 12.212], [6.484, 0.877, 14.108], [3.119, 6.642, 14.338], [2.71, 5.483, 15.191], [4.046, 6.306, 13.133], [10.155, 8.255, 14.182], [4.461, 9.502, 14.771], [9.608, 9.169, 12.401], [5.734, 2.22, 16.906], [6.603, 6.0, 14.56], [9.147, 0.942, 14.395], [2.135, 4.073, 14.972], [7.966, 4.062, 18.063], [9.134, 4.286, 11.702], [-0.206, 6.477, 14.008], [0.052, 5.454, 16.495], [4.315, 7.856, 15.271]]}, "run_times": ["melt and quench of 2 cells with the learned potential PET-MAD, 64 runs (164 atoms): 2,217 to 6,527 s each on 4 vCPUs (AMD EPYC, Intel Xeon).", "r²SCAN relaxation, 128 runs (164 atoms): 104 to 839 s each on 16 vCPUs (AMD EPYC, Intel Xeon).", "HSE06 single point, 4 runs (164 atoms): 380 to 562 s each on 16 vCPUs (AMD EPYC)."]}